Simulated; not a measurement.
{"formula": "BaSrAgZn", "space_group": "F-43m", "property": "plasma frequency and Fermi velocity", "method": {"name": "r²SCAN", "program": "The DFT code and BoltzTraP2 26.3.1", "known_error": "In our tests on 28 metals, its plasma frequencies missed the measured ones by 13% in the median and were mostly too high, most of all in the magnets Fe and FeSn, at 1.7 and 2.6 times the measured."}, "notes": ["BoltzTraP2 interpolated the bands from 145 irreducible k-points. The sums over the Fermi surface are at 300 K, without spin–orbit coupling. The plasma frequency is Drude's, unscreened. All electrons are taken to have one mean free path λ, which isn't calculated. Correlations that make electrons heavier are left out."], "values": {"plasma_frequency_eV": 4.2, "rms_fermi_velocity_1e5_m_per_s": 4.82, "resistivity_times_mean_free_path_1e-16_ohm_m2": 14.4}, "structure": {"cell": {"a": 7.988}, "sites": [["Ba", "4a", 0, 0, 0], ["Sr", "4b", 0.5, 0.5, 0.5], ["Ag", "4c", 0.25, 0.25, 0.25], ["Zn", "4d", 0.75, 0.75, 0.75]], "relaxed_in": "r²SCAN", "starting_structure": "a calculated one from the Alexandria database"}, "ground_state": {"method": "r²SCAN", "program": "dft", "energy_above_hull_meV_per_atom": 67, "magnetic_order": "none"}, "notes_on_the_results": {"notes": ["On their own k-mesh, these sums have 0.93 states per eV and atom at the Fermi level."]}, "run_times": {"this_property": ["r²SCAN single point with band energies, 5 runs (4 atoms, 7×7×7 k-mesh): from 11 s (bands at 29 k-points) to 26 s (bands at 320 k-points) on 4 vCPUs (AMD EPYC), summing to 89 s.", "BoltzTraP2, band interpolation and Boltzmann transport, 3 runs (4 atoms, 3 bands): from 5 s (145 irreducible k-points) to 6 s (72 irreducible k-points) on 4 vCPUs (Intel Xeon), summing to 17 s.", "Together these used 7.1 vCPU-minutes."]}}